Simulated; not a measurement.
{"guest": "O", "face": "Rh(110)", "about": "O in place of Rh, from the face inwards. That bears on whether it gathers at the face of a growing film of Rh, or is buried in it.", "method": "Plane-wave PAW DFT in VASP 6.6.1, with its usual datasets at 450 eV. rev-vdW-DF2 made the structures, from the proposals of the learned potential PET-MAD. RPBE, BEEF-vdW and r²SCAN+rVV10 are single points on those, with all lengths scaled to each one's own lattice. The face is an ideal one, in a small cell with no other defect, and energies are electronic unless they say otherwise. The slab is Rh48, 9.3 Å thick with its lowest 12 atoms held, in a cell of 0.61 nm² by 22.9 Å. Its k-mesh is 3×3 for structures and 4×4 shifted for energies, which are extrapolated from a Gaussian smearing of 0.2 eV, and have a dipole correction. The slab's runs have no spin, and each state was tested for a magnet from one start in rev-vdW-DF2. Against rev-vdW-DF2's, lengths are +1.2% in RPBE, +1.2% in BEEF-vdW, -0.3% in r²SCAN+rVV10. The guest is counted from H2O less H2, in the gas, and the atom that it replaces from solid Rh.", "search": "One Rh atom was replaced in each of 4 of its planes. At each site, PET-MAD relaxed 32 starts up to 1.5 Å off the site, and DFT the lowest one or two that stayed within 2.4 Å of it and left the other atoms on theirs. Any structure in which whole planes of the film had slid was set aside, even if lower, since these values are for the unfaulted film. The guest may be lower between the atoms, on top of the face, or where a neighbour has filled the site, none of which is sought here, and nor is any barrier.", "known_errors": ["Our check against measurements, mostly quoted ones, had only lone atoms in pure metals, with no halogen and only two on a lattice site. It added the interstitials' zero-point energies. For the deepest H's energy against the enthalpy of solution in the bulk, in 14 cases (H), rev-vdW-DF2 was off by a mean 0.11 eV (24% of their mean size), and by 21% in the changes between them, which met our mark. The first figure is 42% in RPBE, 52% in BEEF-vdW and 23% in r²SCAN+rVV10. For the face's state against the deepest, beside the enthalpy of segregation, in 15 cases (C, S, Si and H), rev-vdW-DF2 was off by a mean 0.29 eV (23% of their mean size), and by 56% in the changes between them, which missed our mark. The first figure is 25% in RPBE, 25% in BEEF-vdW and 30% in r²SCAN+rVV10. Those on a lattice site were off by 0.70 eV (50%) and 0.75 eV (79%), against measurements that we had marked beforehand as weak.", "In random samples, the differences between a case's states and tops moved by a mean 0.01 eV (1% of their mean size) and at most 0.10 eV, in 174 cases, with two more k-points each way in rev-vdW-DF2. Lone atoms' formation energies then moved by a mean 0.01 eV (1% of their mean size) and at most 0.14 eV, in 171 cases. The Bader charges' grid wasn't tested.", "Our DFT code, a second code with its own datasets, differed on the energies between states and tops by a mean 0.02 eV (1% of their mean size) and at most 0.14 eV, in 122 cases, and in r²SCAN+rVV10 by a mean 0.02 eV (1% of their mean size) and at most 0.15 eV, in 122 cases. It didn't repeat the formation energies.", "On lattice sites, a larger slab moved those differences in rev-vdW-DF2 by a mean 0.11 eV (13% of their mean size) and at most 0.53 eV, in 18 cases, and the formation energies by a mean 0.09 eV (5% of their mean size) and at most 0.59 eV, in 20 cases.", "Between the atoms, a larger slab moved those differences in rev-vdW-DF2 by a mean 0.08 eV (4% of their mean size) and at most 0.37 eV, in 9 cases, and the formation energies by a mean 0.05 eV (4% of their mean size) and at most 0.20 eV, in 9 cases.", "With three times the starts, on the same potential, 1 of 119 states and 1 of 15 tops were new or over 0.05 eV lower."], "sites": [{"site_under_the_outermost_atoms_Å": 0.0, "the_guest_lies": "beside or over the vacancy, rather than in it", "formation_energy_eV": {"rev-vdW-DF2": 1.12, "RPBE": 1.4, "BEEF-vdW": 1.22, "r²SCAN+rVV10": 1.18, "range": "0.28 eV, 23% of their mean size", "signs": "agree"}, "energy_over_that_at_5.2_Å_eV": {"rev-vdW-DF2": -2.35, "RPBE": -2.34, "BEEF-vdW": -2.26, "r²SCAN+rVV10": -2.32, "range": "0.09 eV, 4% of their mean size", "signs": "agree"}, "in_rev-vdW-DF2": {"move_off_the_site_Å": 1.79, "height_over_the_clean_face's_outermost_atoms_Å": 0.65, "nearest_neighbours_Å": {"Rh": [1.85, 1.96]}, "bader_charge_e": -0.7, "largest_move_of_a_film_atom_Å": 0.14, "it_and_its_neighbours_Å": "O 0.00 0.00 0.65; Rh -1.42 1.02 0.02; Rh 0.87 0.22 -1.09"}}, {"site_under_the_outermost_atoms_Å": 1.2, "the_guest_lies": "beside or over the vacancy, rather than in it", "formation_energy_eV": {"rev-vdW-DF2": 1.64, "RPBE": 1.95, "BEEF-vdW": 1.73, "r²SCAN+rVV10": 1.57, "range": "0.38 eV, 22% of their mean size", "signs": "agree"}, "energy_over_that_at_5.2_Å_eV": {"rev-vdW-DF2": -1.83, "RPBE": -1.79, "BEEF-vdW": -1.75, "r²SCAN+rVV10": -1.93, "range": "0.18 eV, 10% of their mean size", "signs": "agree"}, "in_rev-vdW-DF2": {"move_off_the_site_Å": 1.79, "height_over_the_clean_face's_outermost_atoms_Å": 0.54, "nearest_neighbours_Å": {"Rh": [1.98, 2.06, 2.06]}, "bader_charge_e": -0.81, "largest_move_of_a_film_atom_Å": 0.48, "it_and_its_neighbours_Å": "O 0.00 0.00 0.54; Rh 1.09 1.55 -0.04; Rh 1.72 -0.96 -0.05; Rh -1.97 0.14 -0.07"}}, {"site_under_the_outermost_atoms_Å": 4.0, "the_guest_lies": "beside or over the vacancy, rather than in it", "formation_energy_eV": {"rev-vdW-DF2": 3.51, "RPBE": 3.77, "BEEF-vdW": 3.5, "r²SCAN+rVV10": 3.53, "range": "0.27 eV, 8% of their mean size", "signs": "agree"}, "energy_over_that_at_5.2_Å_eV": {"rev-vdW-DF2": 0.03, "RPBE": 0.04, "BEEF-vdW": 0.03, "r²SCAN+rVV10": 0.03, "range": "0.01 eV, of values near zero", "signs": "too near zero to tell"}, "in_rev-vdW-DF2": {"move_off_the_site_Å": 0.97, "height_over_the_clean_face's_outermost_atoms_Å": -4.76, "nearest_neighbours_Å": {"Rh": [1.99, 2.0, 2.0]}, "bader_charge_e": -0.75, "largest_move_of_a_film_atom_Å": 0.06, "it_and_its_neighbours_Å": "O 0.00 0.00 -4.76; Rh 0.54 0.19 -6.66; Rh -0.83 -1.77 -5.19; Rh -1.76 0.85 -5.19"}}, {"site_under_the_outermost_atoms_Å": 5.2, "the_guest_lies": "beside or over the vacancy, rather than in it", "formation_energy_eV": {"rev-vdW-DF2": 3.48, "RPBE": 3.74, "BEEF-vdW": 3.48, "r²SCAN+rVV10": 3.5, "range": "0.26 eV, 7% of their mean size", "signs": "agree"}, "in_rev-vdW-DF2": {"move_off_the_site_Å": 0.94, "height_over_the_clean_face's_outermost_atoms_Å": -4.45, "nearest_neighbours_Å": {"Rh": [1.99, 2.0, 2.0]}, "bader_charge_e": -0.75, "largest_move_of_a_film_atom_Å": 0.06, "it_and_its_neighbours_Å": "O 0.00 0.00 -4.45; Rh -0.54 -0.19 -2.55; Rh 1.75 -0.85 -3.99; Rh 0.82 1.77 -4.00"}}], "doubts": ["Some of these results are doubtful; see the notes after them."], "notes_on_the_results": {"doubts": ["The state at 1.2 Å isn't the lowest that was found. A structure with the guest over 2.4 Å from the site lies 0.05 eV lower, in rev-vdW-DF2 on the structures' mesh, and such structures weren't sought for themselves."]}, "run_times": ["rev-vdW-DF2 single points on a crystal at several volumes in VASP (1 atoms): 361 s on 16 vCPUs (AMD EPYC).", "RPBE single points on a crystal at several volumes in VASP (1 atoms): 28 s on 16 vCPUs (Intel Xeon).", "BEEF-vdW single points on a crystal at several volumes in VASP (1 atoms): 242 s on 16 vCPUs (Intel Xeon).", "r²SCAN+rVV10 single points on a crystal at several volumes in VASP (1 atoms): 82 s on 16 vCPUs (AMD EPYC).", "a search with the learned potential PET-MAD, 5 runs (48 atoms): 41 to 74 s each on 16 vCPUs (AMD EPYC, Intel Xeon).", "rev-vdW-DF2 relaxation of a slab in VASP, with the learned potential PET-MAD choosing the steps, 11 runs (48 atoms): 694 to 1,482 s each on 16 vCPUs (AMD EPYC, Intel Xeon).", "rev-vdW-DF2 single point on a slab in VASP, with Bader's charges by critic2, 7 runs (48 atoms): 557 to 1,001 s each on 16 vCPUs (AMD EPYC, Intel Xeon).", "RPBE, BEEF-vdW and r²SCAN+rVV10 single points on a slab in VASP, 5 runs (48 atoms): 1,880 to 4,239 s each on 16 vCPUs (AMD EPYC, Intel Xeon).", "rev-vdW-DF2 test for spin in VASP, 5 runs (48 atoms): 3,354 to 7,636 s each on 16 vCPUs (AMD EPYC, Intel Xeon).", "rev-vdW-DF2 relaxation of a molecule, and its single points in four functionals, in VASP, 2 runs (2 to 3 atoms): 132 to 209 s each on 16 vCPUs (AMD EPYC)."]}